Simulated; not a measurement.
{"formula": "La3BiSb2", "space_group": "Immm", "property": "Bader charges", "method": {"name": "r²SCAN+rVV10, with Bader's analysis of the density", "program": "our DFT code", "known_error": "In our tests on over 100 crystals, our DFT code's and VASP's mean charges of an element differed by 0.01 e in the median, and by about 0.3 e at most, in perchlorates, where our DFT code's match a calculation with all the electrons."}, "notes": ["A Bader charge is not an oxidation state: in a salt it's usually smaller, and in an alloy it also counts how the atoms share the space.", "Our own script averages the atoms' charges, and gives any maximum of the density on a bond between two like atoms of a non-metal or metalloid to those atoms.", "Electrons between the atoms, as in an electride, count as an atom's unless the density has a maximum there.", "The values leave out spin–orbit coupling."], "structure": {"cell": {"a": 4.64, "b": 6.563, "c": 13.922}, "sites": [["La", "2a", 0, 0, 0], ["La", "4i", 0, 0, 0.3307], ["Bi", "2d", 0.5, 0, 0.5], ["Sb", "4j", 0.5, 0, 0.166]], "relaxed_in": "r²SCAN+rVV10", "starting_structure": "a calculated one from the Alexandria database"}, "values": {"mean_charges_e": {"La": 1.59, "Bi": -1.53, "Sb": -1.62}, "mean_basin_volumes_Å3": {"La": 24.7, "Bi": 46.6, "Sb": 45.6}}, "ground_state": {"method": "r²SCAN+rVV10", "program": "our DFT code", "energy_above_hull_meV_per_atom": 1, "magnetic_order": "none"}, "notes_on_the_results": {"notes": ["The remaining notes are on the crystal's structure and ground state.", "Spin–orbit coupling takes the ground state's density of states at the Fermi level from 0.08 to 0.12 per eV per atom."]}, "run_times": {"this_property": ["Our DFT code, r²SCAN+rVV10 single point with Bader charges (6 atoms, 432 k-points): 27 s on 4 vCPUs (AMD EPYC)."]}}